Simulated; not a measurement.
{"defect": "a vacancy of O", "place": "3.9 Å from the electrode's outer plane at interface 1, in the amorphous SiO₂", "stack": "amorphous SiO₂ between TiN(001) electrodes with 1.7 more O per nm²", "series": ["A vacancy of O, in a stack of amorphous SiO₂ between TiN(001) electrodes with 1.7 more O per nm², by its depth"], "model": "The clean cell has 266 atoms and an area of 116 Å², with sides of 10.8 and 10.8 Å. It repeats the electrode and the oxide with no vacuum, so it's a shorted capacitor with two interfaces, whose outer planes of metal are 20.8 Å apart. The electrode is 5 atomic planes of rock-salt TiN(001). It has r²SCAN's lattice. The oxide has 2 O atoms beyond its formula for each interface. The learned potential PET-MAD melted the oxide and cooled it over 19 ps to its bulk's density, with springs that kept the electrode whole, the silica fully bonded and the layers from mixing. r²SCAN took the lowest of 2 such stacks, tried 14 local disturbances on it (none of the last round lowered it by over 0.06 eV), and relaxed its atoms and period. It is one model, and a real interface has many structures. A barrier comes from a straight line through the oxide's inner potentials, extended towards the metal, though in a glass they can bend. ", "method": "Plane-wave PAW DFT in our DFT code, with waves that fade out about a cutoff of 510 eV and end at 561, a shifted 2×2×1 k-mesh and 0.2 eV of Gaussian smearing, extrapolated to none. The meta-GGA r²SCAN and the screened hybrid HSE06 each relaxed all the atoms, and the meta-GGA LAK is a single point on r²SCAN's structures. Each functional's last run had a search for lower electronic states, and a free spin unless a note says otherwise. A hybrid gives the oxide the widest gap of these, and is the least suited to the metal. The learned potential PET-MAD relaxed 15 starts at this site. r²SCAN relaxed 4 of the resulting forms and the unrelaxed site, and then the lowest with its ions moved as for a higher and a lower charge. HSE06 began from r²SCAN's lowest, from any near rival of another charge, from the unrelaxed site, and with those moves if a level lay near the Fermi level. Before r²SCAN's lowest form was chosen, another learned potential relaxed 64 distortions of the best so far, which gave no new form to try. The lattice is the clean stack's. Every formation energy includes r²SCAN's step to a 4×4×1 mesh, which is +0.00 eV. The oxide's band edges are its bulk's in the same functional, lined up by the potential at its inner atoms. A glass's lie in the tails of its bands. The cell is neutral, so any charge on the defect comes from the electrodes, whose Fermi level sets it. Every value is for this cell's 8.6 × 10¹³ defects per cm², with no correction to a lone defect. Inside the oxide that density favours smaller charges, lowers a positive defect's levels and raises a negative one's. No value has vibrations or temperature.", "known_errors": "Against 10 measured barriers for electrons, in stacks with stoichiometric interfaces, HSE06 was 1.34 eV off on average (42% of their size), mostly too low. That failed our check, as it did no better between like cases than predicting no change. Against 8 measured barriers for electrons, in stacks with oxidised interfaces, HSE06 was 0.80 eV off on average (25% of their size), mostly too low. That failed our check, as it did no better between like cases than predicting no change. A defect's shift of the barrier had the measured sign in 9 of 9 cases in HSE06, as a median over sites, though 7 of those medians were under 0.1 eV. No formation energy or size of a shift was checked. Where this model's barriers differ from a real gate's, a defect inside the oxide can take another charge there, and its energy differs by about its charge times that. In r²SCAN, doubling the cell's area (at one k-point) lowered the formation energies of charged defects inside the oxide by 0.07 to 0.21 eV in HfO₂ (four cases, averaging 3.5% of their mean size) and by 0.4 to 0.5 eV in SiO₂ (three, 23%). It moved two in amorphous Al₂O₃ by −0.1 and +0.7 eV, the second of which had rebuilt the small cell's glass, and two at an interface by up to 0.06 eV. A harder search, from other random starts, agreed within 0.02 eV in 22 of 23 sampled cases, and lowered one O vacancy in a glass by 1.4 eV (23%). Both used only PET-MAD. Further starts from another learned potential lowered 5 of 50 cases by over 0.1 eV, by a median of 0.4 eV (19%) and up to 4.8, and the method says whether this case had those. No search annealed, so a lower form can still be missed, above all in a glass.", "conventions": "A formation energy exchanges atoms with O₂ molecules. Edges and peaks count from the Fermi level, and the near atoms' places from the defect, with z rising through the oxide from interface 1 to 2. The barrier runs from the Fermi level to the oxide's conduction edge, and HSE06's is for its own relaxed stack. The bands' shift fades towards a far electrode because the two are shorted. The barrier's shift follows that of the bands back to the nearer interface, and a positive one raises the electrode's effective work function. A peak is one in the density of Kohn–Sham states on the oxide's atoms near the defect, between −5 and +2.8 eV, and isn't a charge transition level. An orbital of both spins that lay wholly on those atoms would count as two states. The energy of moving this site's O atom elsewhere is the vacancy's formation energy plus that of the O in its new place, in a separate cell with r²SCAN's structure, so the two don't interact. A negative scavenging energy means that the electrode's interior would take it. An O that is added at the interface often takes another's site and pushes that one along it or into the oxide, so its energy depends on this model's structure.", "the_site_in_the_clean_stack_in_r²SCAN": [{"atom": "O138", "bonds_angstrom": ["Si 1.62", "Si 1.64"], "bader_charge": -1.67}], "formation_energy_eV": {"HSE06": 5.45, "LAK": 5.63, "r²SCAN": 5.65}, "scavenging_energies_eV": {"on an inner site of the electrode's N, which is pushed towards the interface or into it": {"HSE06": 3.88, "LAK": 3.43, "r²SCAN": 3.77}, "in a vacancy of N that the electrode already has": {"HSE06": 1.3, "LAK": 1.11, "r²SCAN": 0.95}}, "moving_its_O_to_the_nearer_interface_eV": {"HSE06": 1.56, "LAK": 1.64, "r²SCAN": 1.7}, "electron_barrier_of_the_clean_interface_eV": {"HSE06": 2.62, "LAK": 2.2, "r²SCAN": 2.47}, "shift_of_that_barrier_eV": {"HSE06": -0.04, "LAK": -0.04, "r²SCAN": -0.04}, "agreement_of_the_functionals": {"formation_energy": "the same sign in all, with a spread of 0.20 eV, or 4% of its mean size", "shift_of_the_barrier": "the same sign in all, with a spread of 0.00 eV"}, "relaxed_structure": {"HSE06": {"bonds_angstrom": {"Si216": {"O151": 1.61, "O165": 1.65, "O171": 1.7, "Si239": 2.45}, "Si239": {"O208": 1.62, "O224": 1.63, "O142": 1.67, "Si216": 2.45}}, "distances_across_the_vacancy_angstrom": {"Si216–Si239": {"now": 2.45, "clean": 2.97}}, "new_bonds_between_host_atoms_angstrom": {"Si216–Si239": 2.45}, "largest_move_of_a_host_atom_angstrom": {"within 5 Å": 0.48, "beyond": 0.18}, "near_atoms_angstrom": {"Si239": [-1.2, -0.49, -0.4], "Si216": [0.79, 0.83, -0.94], "O224": [-1.82, -0.17, 1.07], "O171": [2.02, -0.2, -1.5], "O142": [-1.35, -2.16, -0.45], "O165": [1.66, 1.98, -0.14], "O208": [-1.96, -0.12, -1.77], "O151": [0.05, 1.79, -2.01], "O249": [1.87, -1.97, 0.45], "Si185": [2.04, -1.84, -1.19], "O241": [0.62, -2.22, -1.97], "O258": [-1.58, 2.41, 1.45], "Si156": [-2.57, 1.13, 1.66], "Si259": [-0.91, -2.8, -1.86], "Si253": [1.44, -3.32, 1.27], "O182": [0.3, -3.12, 2.39], "N106": [0.16, 0.0, -4.01]}}, "r²SCAN": {"bonds_angstrom": {"Si216": {"O151": 1.61, "O165": 1.66, "O171": 1.71, "Si239": 2.46}, "Si239": {"O208": 1.62, "O224": 1.63, "O142": 1.68, "Si216": 2.46}}, "distances_across_the_vacancy_angstrom": {"Si216–Si239": {"now": 2.46, "clean": 2.97}}, "new_bonds_between_host_atoms_angstrom": {"Si216–Si239": 2.46}, "largest_move_of_a_host_atom_angstrom": {"within 5 Å": 0.46, "beyond": 0.16}}}, "other_minima_without_the_electronic_search": {"r²SCAN": [{"eV_higher": 0.29}]}, "electrons": {"HSE06": {"oxide_edges_nearest_the_defect_in_the_clean_stack_eV": {"valence": -4.84, "conduction": 2.64}, "those_edges_as_the_layer_of_defects_shifts_them_eV": {"valence": -4.86, "conduction": 2.61}, "peaks_that_it_adds_in_that_gap": [{"eV": -4.19, "state": "filled", "states_on_the_near_atoms": 0.5, "mostly_on": ["O208", "Si216", "Si239"]}, {"eV": -3.49, "state": "filled", "states_on_the_near_atoms": 1.5, "mostly_on": ["Si216", "Si239", "O208", "O151"]}], "bader_electrons_gained_by_the_electrode": 0.02, "bader_charges": {"Si216": 2.43, "Si239": 2.56}, "their_changes_from_the_clean_stack": {"Si216": -0.89, "Si239": -0.75}, "spin_on_the_near_atoms_muB": 0.0, "shift_of_the_oxide's_bands_eV_by_distance_from_that_interface": {"5 Å": -0.03, "9 Å": -0.02, "12 Å": -0.02, "14 Å": -0.01, "17 Å": -0.01}}, "LAK": {"oxide_edges_nearest_the_defect_in_the_clean_stack_eV": {"valence": -4.01, "conduction": 2.21}, "those_edges_as_the_layer_of_defects_shifts_them_eV": {"valence": -4.03, "conduction": 2.19}, "peaks_that_it_adds_in_that_gap": [{"eV": -2.96, "state": "filled", "states_on_the_near_atoms": 1.4, "mostly_on": ["Si216", "Si239", "O208", "O151"]}], "bader_electrons_gained_by_the_electrode": 0.03, "bader_charges": {"Si216": 2.44, "Si239": 2.6}, "their_changes_from_the_clean_stack": {"Si216": -0.92, "Si239": -0.77}, "spin_on_the_near_atoms_muB": 0.0, "shift_of_the_oxide's_bands_eV_by_distance_from_that_interface": {"5 Å": -0.03, "9 Å": -0.02, "12 Å": -0.02, "14 Å": -0.01, "17 Å": 0.0}}, "r²SCAN": {"oxide_edges_nearest_the_defect_in_the_clean_stack_eV": {"valence": -3.88, "conduction": 2.49}, "those_edges_as_the_layer_of_defects_shifts_them_eV": {"valence": -3.9, "conduction": 2.46}, "peaks_that_it_adds_in_that_gap": [{"eV": -2.82, "state": "filled", "states_on_the_near_atoms": 1.5, "mostly_on": ["Si216", "Si239", "O208", "O151"]}], "bader_electrons_gained_by_the_electrode": 0.02, "bader_charges": {"Si216": 2.43, "Si239": 2.57}, "their_changes_from_the_clean_stack": {"Si216": -0.91, "Si239": -0.76}, "spin_on_the_near_atoms_muB": 0.0, "shift_of_the_oxide's_bands_eV_by_distance_from_that_interface": {"5 Å": -0.02, "9 Å": -0.02, "12 Å": -0.02, "14 Å": -0.01, "17 Å": 0.0}}}, "in_a_second_code": {"about": "r²SCAN single points in VASP at 600 eV, on the same structures and 2×2×1 mesh, with and without spin, and with its own molecules' energies and our DFT code's step to the denser mesh.", "formation_energy_eV": 5.65, "shift_of_the_barrier_eV": -0.04}, "run_times": ["search of the defect's forms with the learned potential PET-MAD, 5 runs (265 to 267 atoms): 148 to 428 s each on 16 vCPUs (AMD EPYC, Intel Xeon).", "relaxation with r²SCAN in our DFT code, 21 runs (265 to 267 atoms): 79 to 1,140 s each on 16 vCPUs (AMD EPYC, Intel Xeon).", "single point with r²SCAN in our DFT code, 12 runs (265 to 267 atoms): 351 to 1,540 s each on 16 vCPUs (AMD EPYC, Intel Xeon).", "relaxations with a learned potential, and not DFT, 5 runs (265 to 267 atoms): 9 to 13 s each on one shared H100.", "single point with HSE06 in our DFT code, 7 runs (265 to 267 atoms): 189 to 439 s each on one H200.", "relaxation with HSE06 in our DFT code, 3 runs (265 to 266 atoms): 31 to 348 s each on one H200.", "single point with LAK in our DFT code, 5 runs (265 to 267 atoms): 733 to 2,024 s each on 16 vCPUs (AMD EPYC, Intel Xeon).", "run in our DFT code that needed a larger machine (265 atoms): 939 s on 16 vCPUs (AMD EPYC).", "single point with LAK in our DFT code (265 atoms): 1,432 s on 32 vCPUs (Intel Xeon).", "survey of an interstitial's places with the learned potential PET-MAD, 2 runs (267 atoms): 98 to 137 s each on 16 vCPUs (AMD EPYC, Intel Xeon).", "single point with PBEsol in our DFT code, 5 runs (265 to 267 atoms): 420 to 882 s each on 16 vCPUs (AMD EPYC, Intel Xeon)."]}